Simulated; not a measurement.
{"material": "ZrO2 with Sc on 3.12% of the cation sites and F on 1.56% of the anion sites, stress-free", "series": ["Fluorite oxides with 1 Sc on cation sites and 1 F on anion sites, in a cell of 32 formula units, stress-free: the host changes", "ZrO2 with 1 X on cation sites and 1 F on anion sites, in a cell of 32 formula units, stress-free: the element X changes", "ZrO2 with 1 Sc on cation sites and 1 X on anion sites, in a cell of 32 formula units, stress-free: the element X changes", "ZrO2 with n Sc on cation sites and n F on anion sites, in a cell of 32 formula units, stress-free: the number n changes"], "method": "Plane-wave PAW DFT in our DFT code, with static nuclei, in a neutral periodic cell of 32 formula units, Zr31ScO63F. Structures were searched with the learned potential PET-MAD, which also proposed the steps, and relaxed on r²SCAN+rVV10's forces at the k-point (¼, ¼, ¼). Values in r²SCAN, PBEsol and LDA are each relaxed again in that functional, on its own lattice, and HSE06's are single points on the r²SCAN+rVV10 structures. Energies, gaps and charges are taken on four k-points that include Γ, after a search for lower electronic states, which also tries spin in the main method, and in the others if the gap is narrow. A gap is between the last filled and the first empty level there, a defect's included. The smooth cutoff is centred at 570 eV, or 510 eV in HSE06. The cell's edges are free and its angles held, but for the monoclinic phase's own. The polar phase's long axis is a, its polar and spacer layers alternate along b, and its polar axis is c. Space groups are those of the pure oxides. Each phase was tested for a plateau by relaxing its atoms further, towards 0.001 eV/Å, and then its cell if they moved, and any fall of over 0.5 meV per formula unit was kept. The cations are in one fixed quasi-random arrangement. Coordinations are Hoppe's effective ones, with their weighted bond lengths. PET-MAD tried each compensating vacancy or guest anion on each site in turn, separately in each stress-free phase. The search for the tetragonal phase leans against forms in which Hf and Zr lose their eighth bond, and of two searches for a sevenfold phase, one that keeps it whole is preferred to one that half collapses. Two cells' levels are lined up by the mean electrostatic potential at their O atoms. There is no vibrational, surface or interface energy.", "known_errors": ["The checks against measurements give mean differences, for r²SCAN+rVV10 unless another method is named. Our marks were set beforehand. A value's is in brackets, and changes between compositions or stresses have to be within 50% of their size, with 80% going the right way.", "The polar phase's lattice constants, against measured ones of HfO2 with Ce, Y or Zr and of ZrO2: 0.6% off on 16 values (mark 1%). This met our marks.", "The HSE06 gap, against a film of Hf0.5Zr0.5O2: 6% too high on 1 value (mark 10%). This met our marks.", "The tetragonal phase's energy over the monoclinic's at 0 K, against the heats of that change in hot HfO2 and ZrO2: 28% too high on 2 values (mark 30%); the change is 98% off. This missed our marks.", "Whether the dopants with which one lab found a high remanent polarisation (Y, La, Sr, Ba, Nd, Sm and Er) favour polar over monoclinic HfO2, at 6.25%, more than those with a low one (Al, Ga, In, Mg, Co and Ni): 42 of 42 pairs go the right way. This met our marks. The order within either group wasn't tested.", "Which way HfO2's phases move with more Y, Sr, Ba, Mg or Ce, against experiment: 5 of 6 go the right way. This met our marks. The wrong one is Mg's.", "Other dopants weren't checked, nor the effects of vacancies or strain.", "VASP's r²SCAN+rVV10 differs by 6% on 23 energies (of 36 meV per formula unit on average).", "In undoped crystals, on 33 energies (of 47 meV per formula unit on average), the differences from the RPA are 6% for r²SCAN+rVV10, 33% for r²SCAN, 13% for PBEsol, 35% for LDA and 50% for HSE06.", "A doped cell's stress-free phases are searched twice, the second time harder. So a lower form may remain.", "Another quasi-random arrangement of the dopants changed 84 energies between phases by 24% on average, and 28 meV per formula unit at most."], "energy_over_the_polar_phase_meV_per_formula_unit": {"monoclinic (P2₁/c)": {"r²SCAN+rVV10": -32.9, "r²SCAN": -49.1, "PBEsol": -51.4, "LDA": -38.3, "HSE06": -61.9, "methods_agree_on_the_sign": "yes"}, "antipolar orthorhombic (Pbca)": {"r²SCAN+rVV10": -12.9, "r²SCAN": -9.1, "PBEsol": -10.3, "LDA": -12.3, "HSE06": -6.5, "methods_agree_on_the_sign": "yes"}, "tetragonal (P4₂/nmc)": {"r²SCAN+rVV10": 32.2, "r²SCAN": 35.7, "PBEsol": 31.2, "LDA": 15.5, "HSE06": 37.1, "methods_agree_on_the_sign": "yes"}}, "lowest_of_these": {"r²SCAN+rVV10": "monoclinic", "r²SCAN": "monoclinic", "PBEsol": "monoclinic", "LDA": "monoclinic", "HSE06": "monoclinic"}, "changes": {"from": "ZrO2, stress-free", "the monoclinic (P2₁/c) phase's energy over the polar phase's, in meV per formula unit": {"r²SCAN+rVV10": 1.3, "r²SCAN": 1.3, "PBEsol": 1.3, "LDA": 1.2, "HSE06": 0.8, "methods_agree_on_the_sign": "too close to tell"}, "the antipolar orthorhombic (Pbca) phase's energy over the polar phase's, in meV per formula unit": {"r²SCAN+rVV10": 0.9, "r²SCAN": 0.9, "PBEsol": 0.9, "LDA": 0.9, "HSE06": 0.9, "methods_agree_on_the_sign": "too close to tell"}, "the tetragonal (P4₂/nmc) phase's energy over the polar phase's, in meV per formula unit": {"r²SCAN+rVV10": 5.4, "r²SCAN": 5.3, "PBEsol": 5.2, "LDA": 5.4, "HSE06": 5.4, "methods_agree_on_the_sign": "yes"}, "the polar phase's gap, in eV": {"r²SCAN+rVV10": 0.0, "r²SCAN": 0.0, "PBEsol": 0.0, "LDA": 0.0, "HSE06": 0.0, "methods_agree_on_the_sign": "too close to tell"}, "the polar phase's last filled and first empty levels, in eV": {"HSE06": [0.0, 0.0]}}, "phases": {"polar orthorhombic (Pca2₁)": {"search": "PET-MAD relaxed 91 starts, of which 91 kept this phase, and r²SCAN+rVV10 refined 8.", "r²SCAN+rVV10": {"a_b_c_A": [5.269, 5.059, 5.085], "volume_per_cation_site_A3": 33.88, "by_element": {"Sc": {"coordination": 6.9, "bond_A": 2.148, "bader_charge_e": 2.14}, "Zr": {"coordination": 6.7, "bond_A": 2.146, "bader_charge_e": 2.69}, "O": {"coordination": 3.4, "bond_A": 2.144, "bader_charge_e": -1.34}, "F": {"coordination": 2.9, "bond_A": 2.217, "bader_charge_e": -0.82}}, "mean_anion_shifts_from_fluorite_A": {"tetragonal_along_a": 0.357, "polar_along_c": 0.287, "antipolar_along_c": 0.282}, "rms_shift_from_the_pure_phase_A": 0.04}, "r²SCAN": {"a_b_c_A": [5.284, 5.07, 5.099]}, "PBEsol": {"a_b_c_A": [5.255, 5.049, 5.073]}, "LDA": {"a_b_c_A": [5.211, 5.014, 5.032]}, "gap_eV": {"r²SCAN+rVV10": 4.4, "r²SCAN": 4.4, "PBEsol": 3.87, "LDA": 3.9, "HSE06": 5.52}, "lowest_sites_found": [{"what": "F", "bonded_sites": ["Sc", "Zr", "Zr"], "nearest_dopant_A": 2.0}]}, "monoclinic (P2₁/c)": {"search": "PET-MAD relaxed 91 starts, of which 91 kept this phase, and r²SCAN+rVV10 refined 7.", "r²SCAN+rVV10": {"a_b_c_A": [5.298, 5.133, 5.223], "angles_deg": [90.0, 90.0, 99.2], "volume_per_cation_site_A3": 35.05, "by_element": {"Sc": {"coordination": 6.8, "bond_A": 2.148, "bader_charge_e": 2.14}, "Zr": {"coordination": 6.7, "bond_A": 2.141, "bader_charge_e": 2.68}, "O": {"coordination": 3.4, "bond_A": 2.142, "bader_charge_e": -1.34}, "F": {"coordination": 2.9, "bond_A": 2.195, "bader_charge_e": -0.81}}}, "r²SCAN": {"a_b_c_A": [5.336, 5.157, 5.216], "angles_deg": [90.0, 90.0, 99.4]}, "PBEsol": {"a_b_c_A": [5.298, 5.13, 5.205], "angles_deg": [90.0, 90.0, 99.6]}, "LDA": {"a_b_c_A": [5.243, 5.087, 5.176], "angles_deg": [90.0, 90.0, 99.5]}, "gap_eV": {"r²SCAN+rVV10": 4.17, "r²SCAN": 4.19, "PBEsol": 3.62, "LDA": 3.63, "HSE06": 5.24}, "last_filled_and_first_empty_levels'_shifts_from_the_polar_phase_eV": {"HSE06": [0.0, -0.28]}, "lowest_sites_found": [{"what": "F", "bonded_sites": ["Sc", "Zr", "Zr"], "nearest_dopant_A": 2.0}]}, "antipolar orthorhombic (Pbca)": {"search": "PET-MAD relaxed 91 starts, of which 91 kept this phase, and r²SCAN+rVV10 refined 7.", "r²SCAN+rVV10": {"a_b_c_A": [5.258, 5.031, 5.086], "volume_per_cation_site_A3": 33.63, "by_element": {"Sc": {"coordination": 7.0, "bond_A": 2.153, "bader_charge_e": 2.14}, "Zr": {"coordination": 6.8, "bond_A": 2.149, "bader_charge_e": 2.69}, "O": {"coordination": 3.5, "bond_A": 2.146, "bader_charge_e": -1.34}, "F": {"coordination": 2.9, "bond_A": 2.221, "bader_charge_e": -0.82}}}, "r²SCAN": {"a_b_c_A": [5.267, 5.044, 5.1]}, "PBEsol": {"a_b_c_A": [5.246, 5.021, 5.074]}, "LDA": {"a_b_c_A": [5.208, 4.985, 5.032]}, "gap_eV": {"r²SCAN+rVV10": 4.35, "r²SCAN": 4.33, "PBEsol": 3.8, "LDA": 3.83, "HSE06": 5.48}, "last_filled_and_first_empty_levels'_shifts_from_the_polar_phase_eV": {"HSE06": [-0.12, -0.16]}, "lowest_sites_found": [{"what": "F", "bonded_sites": ["Sc", "Zr", "Zr"], "nearest_dopant_A": 2.0}]}, "tetragonal (P4₂/nmc)": {"search": "PET-MAD relaxed 91 starts, of which 90 kept this phase, and r²SCAN+rVV10 refined 10.", "r²SCAN+rVV10": {"a_b_c_A": [5.2, 5.082, 5.082], "volume_per_cation_site_A3": 33.58, "by_element": {"Sc": {"coordination": 6.1, "bond_A": 2.131, "bader_charge_e": 2.14}, "Zr": {"coordination": 6.7, "bond_A": 2.155, "bader_charge_e": 2.7}, "O": {"coordination": 3.3, "bond_A": 2.154, "bader_charge_e": -1.35}, "F": {"coordination": 3.0, "bond_A": 2.235, "bader_charge_e": -0.82}}, "rms_shift_from_the_pure_phase_A": 0.05, "share_of_Hf_and_Zr_with_eight_bonds_of_those_that_vacancies_allow": 1}, "r²SCAN": {"a_b_c_A": [5.226, 5.093, 5.093]}, "PBEsol": {"a_b_c_A": [5.178, 5.07, 5.07]}, "LDA": {"a_b_c_A": [5.11, 5.031, 5.031]}, "gap_eV": {"r²SCAN+rVV10": 4.58, "r²SCAN": 4.59, "PBEsol": 4.0, "LDA": 3.95, "HSE06": 5.69}, "last_filled_and_first_empty_levels'_shifts_from_the_polar_phase_eV": {"HSE06": [-0.17, -0.01]}, "lowest_sites_found": [{"what": "F", "bonded_sites": ["Sc", "Zr", "Zr", "Zr"], "nearest_dopant_A": 2.1}]}, "non-polar orthorhombic (Pbcn)": {"search": "PET-MAD relaxed 91 starts, of which 90 kept this phase, and r²SCAN+rVV10 refined 10.", "not_found": "In r²SCAN+rVV10 it relaxed to a structure nearer to the tetragonal phase. It ended 0.05 Å rms from the pure tetragonal phase, with 0 atoms over 0.7 Å from its sites, and 2% of the way to the antipolar phase. That end lies at +36.9 meV per formula unit from the polar phase."}}, "r²SCAN+rVV10_structure_of_the_polar_phase": {"cell_A": [[10.537, 0.0, 0.0], [0.0, 10.118, 0.0], [0.0, 0.0, 10.169]], "fractional_positions": {"Sc": "0.0224 0.0199 0.0058", "Zr": "0.0157 0.0086 0.4993; 0.9844 0.2408 0.2488; 0.9851 0.2399 0.7506; 0.0149 0.5095 0.0006; 0.0159 0.5065 0.4981; 0.9854 0.7435 0.2505; 0.9869 0.7370 0.7424; 0.2332 0.0086 0.2492; 0.2327 0.0082 0.7523; 0.2654 0.2416 0.9987; 0.2654 0.2405 0.4999; 0.2346 0.5090 0.2491; 0.2345 0.5075 0.7507; 0.2640 0.7445 0.9996; 0.2659 0.7420 0.4998; 0.5158 0.0091 0.9998; 0.5158 0.0087 0.4998; 0.4842 0.2412 0.2499; 0.4848 0.2403 0.7491; 0.5131 0.5070 0.0006; 0.5152 0.5082 0.5006; 0.4838 0.7419 0.2507; 0.4839 0.7418 0.7500; 0.7360 0.0096 0.2482; 0.7362 0.0093 0.7497; 0.7670 0.2398 0.9990; 0.7656 0.2410 0.4998; 0.7350 0.5070 0.2513; 0.7345 0.5075 0.7518; 0.7580 0.7386 0.0042; 0.7645 0.7414 0.5003", "O": "0.1343 0.1467 0.1262; 0.1161 0.1443 0.3756; 0.1336 0.1426 0.6252; 0.1198 0.1496 0.8751; 0.0655 0.4115 0.1810; 0.1840 0.4095 0.4304; 0.0664 0.4099 0.6805; 0.1845 0.4131 0.9326; 0.1339 0.6454 0.1251; 0.1162 0.6439 0.3755; 0.1335 0.6437 0.6248; 0.1127 0.6461 0.8750; 0.0668 0.9106 0.1830; 0.1841 0.9101 0.4313; 0.0654 0.9088 0.6807; 0.1810 0.9102 0.9299; 0.3839 0.1060 0.1248; 0.3662 0.1056 0.3752; 0.3841 0.1057 0.6253; 0.3675 0.1052 0.8753; 0.3167 0.3407 0.1805; 0.4340 0.3394 0.4316; 0.3161 0.3396 0.6813; 0.4337 0.3397 0.9295; 0.3839 0.6066 0.1260; 0.3659 0.6059 0.3758; 0.3838 0.6057 0.6258; 0.3639 0.6073 0.8759; 0.3170 0.8406 0.1809; 0.4339 0.8399 0.4311; 0.3160 0.8399 0.6812; 0.4344 0.8406 0.9309; 0.6337 0.1445 0.1250; 0.6165 0.1438 0.3750; 0.6340 0.1440 0.6251; 0.6168 0.1433 0.8751; 0.5657 0.4102 0.1816; 0.6836 0.4097 0.4310; 0.5664 0.4100 0.6815; 0.6840 0.4109 0.9320; 0.6330 0.6430 0.1269; 0.6156 0.6441 0.3765; 0.6347 0.6435 0.6271; 0.6131 0.6432 0.8774; 0.5677 0.9089 0.1794; 0.6844 0.9098 0.4303; 0.5672 0.9096 0.6806; 0.6877 0.9093 0.9311; 0.8834 0.1078 0.1254; 0.8665 0.1054 0.3753; 0.8839 0.1056 0.6246; 0.8671 0.1068 0.8742; 0.8166 0.3409 0.1802; 0.9332 0.3395 0.4299; 0.8160 0.3400 0.6805; 0.9328 0.3432 0.9289; 0.8834 0.6077 0.1249; 0.8655 0.6060 0.3756; 0.8844 0.6040 0.6245; 0.8646 0.6151 0.8755; 0.8168 0.8403 0.1788; 0.9338 0.8388 0.4327; 0.8180 0.8390 0.6838", "F": "0.9358 0.8441 0.9325"}}, "run_times": ["one phase's search with PET-MAD, and its r²SCAN+rVV10 relaxations in our DFT code, 10 runs (96 atoms): 217 to 968 s each on 8 vCPUs (AMD EPYC, Intel Xeon).", "tighter r²SCAN+rVV10 relaxations of the phases in our DFT code, 4 runs (96 atoms): 52 to 217 s each on 8 vCPUs (AMD EPYC, Intel Xeon).", "r²SCAN+rVV10 single points in our DFT code, with a search for lower electronic states and Bader charges (96 atoms): 2,084 s on 8 vCPUs (Intel Xeon).", "the phases, bands and saddle relaxed again in r²SCAN, in our DFT code, with steps from PET-MAD (96 atoms): 3,420 s on 8 vCPUs (Intel Xeon).", "tighter r²SCAN relaxations of the phases in our DFT code (96 atoms): 329 s on 8 vCPUs (Intel Xeon).", "r²SCAN single points in our DFT code, with a search for lower electronic states (96 atoms): 2,318 s on 8 vCPUs (Intel Xeon).", "the phases, bands and saddle relaxed again in PBEsol, in our DFT code, with steps from PET-MAD (96 atoms): 3,020 s on 8 vCPUs (Intel Xeon).", "tighter PBEsol relaxations of the phases in our DFT code (96 atoms): 181 s on 8 vCPUs (Intel Xeon).", "PBEsol single points in our DFT code, with a search for lower electronic states (96 atoms): 115 s on 8 vCPUs (AMD EPYC).", "the phases, bands and saddle relaxed again in LDA, in our DFT code, with steps from PET-MAD (96 atoms): 1,824 s on 8 vCPUs (Intel Xeon).", "tighter LDA relaxations of the phases in our DFT code (96 atoms): 92 s on 8 vCPUs (AMD EPYC).", "LDA single points in our DFT code, with a search for lower electronic states (96 atoms): 163 s on 8 vCPUs (Intel Xeon).", "HSE06 single points in our DFT code, with a search for lower electronic states (96 atoms): 4,109 s on 16 vCPUs (Intel Xeon).", "r²SCAN+rVV10 single points in our DFT code, with a search for lower electronic states (96 atoms): 201 s on 8 vCPUs (AMD EPYC 9755).", "HSE06 single points in our DFT code, with a search for lower electronic states (96 atoms): 59 s on one H100."]}